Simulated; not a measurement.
{"formula": "AgGaS2", "space_group": "I-42d", "property": "band gap's change with temperature", "method": {"name": "the non-adiabatic theory of Allen, Heine and Cardona, with r²SCAN's electrons and harmonic phonons from displaced atoms in a supercell, and a learned potential's thermal expansion", "program": "VASP 6.6.1, with our DFT code for the Born charges, the electronic permittivity and the expansion's effect on the gap; UPET 0.3.1 for the learned potentials; phonopy 4.13.0 to test the phonons; and our own scripts for the force constants, the longest polar waves, Fröhlich's estimate and the expansion", "known_error": "In our tests on tetrahedral group IV, III–V and II–VI semiconductors, 12 slopes near 300 K were typically 12% off measurement, mostly too gentle, and 15 zero-point shifts 40% off (most against the values in Miglio et al., arXiv:2011.12765), mostly too large in size, but other crystals may err far more: in LiH the method missed nearly all of the gap's measured fall from 0 to 300 K."}, "notes": ["Each shift, and each change of the cell, is from the static crystal, whose atoms are at rest. A band edge's shift is positive upward in energy. The edges' wave vectors are the ground state's, and a real or warm crystal may order its valleys otherwise. Excitons, spin–orbit coupling and the phonons' anharmonicity are left out.", "The thermal expansion is by the quasi-harmonic approximation to first order, in the learned potential PET-OMAD, on a structure that the potential relaxed and DFT didn't. Its strains are put on the cell that is given, and DFT gives their effect on the gap.", "Such potentials' expansions are typically 10 to 20% off measurement, and sometimes far more, and they often err on which axis expands more.", "The phonons were calculated in one supercell, of 64 atoms and with one wave vector for its electrons, and interpolated to a mesh of 16×16×16, with a correction for longer polar waves.", "The interpolation has the atoms' dipoles but not their quadrupoles, which overstates the piezoelectric coupling to sound, and can steepen the gap's fall by a few hundredths of a meV/K.", "The real gap of some compounds of Ag widens with warming. If this is such a crystal, even the slope's sign may be wrong. After our tests, and with our DFT code, this method gave PbTe +0.03 meV/K in all and −0.08 at a fixed lattice, against a measured +0.3 to +0.5 (quoted in arXiv:1809.02643).", "Fröhlich's binding, αħω, is what the field of the polar phonons alone would give a carrier at its band edge, and is only for comparison. Its mass is the square of the mean of √m over directions and over the edge's bands, a polar phonon's energy from the edge.", "The gap at 300 K is the ground state's gap plus the shift, so it has that gap's error.", "The remaining notes are on the crystal's structure and ground state.", "r²SCAN puts Cu's and Ag's filled d levels too high, so such a compound's gap is typically 0.6 to 1.1 eV too narrow, and can close."], "structure": {"cell": {"a": 5.756, "c": 10.391}, "sites": [["Ag", "4a", 0, 0, 0], ["Ga", "4b", 0, 0, 0.5], ["S", "8d", 0.2893, 0.25, 0.125]], "relaxed_in": "r²SCAN", "starting_structure": "a measured one from the Crystallography Open Database"}, "values": {"slope_at_300_K_meV_per_K": -0.24, "zero_point_shift_meV": -99, "shift_at_300_K_meV": -130, "change_from_0_to_300_K_meV": -31, "band_gap_at_300_K_in_r²SCAN_eV": 1.44, "by_vibrations_at_a_fixed_lattice": {"slope_at_300_K_meV_per_K": -0.17, "zero_point_shift_meV": -81, "shift_at_300_K_meV": -98}, "by_thermal_expansion": {"slope_at_300_K_meV_per_K": -0.08, "zero_point_shift_meV": -18, "shift_at_300_K_meV": -31}, "valence_edge_at_a_fixed_lattice": {"at": "Γ", "slope_at_300_K_meV_per_K": 0.02, "zero_point_shift_meV": 42, "shift_at_300_K_meV": 32}, "conduction_edge_at_a_fixed_lattice": {"at": "Γ", "slope_at_300_K_meV_per_K": -0.15, "zero_point_shift_meV": -39, "shift_at_300_K_meV": -67}, "frohlich_coupling": {"hole": 0.87, "electron": 0.41}, "frohlich_binding_meV": {"hole": 33, "electron": 15}, "frohlich_mass_m_e": {"hole": 0.83, "electron": 0.18}, "mean_electronic_permittivity": 6.2, "mean_static_permittivity": 9.1, "mean_polar_phonon_meV": 38, "mean_phonon_meV": 24, "rms_displacement_along_one_axis_pm": {"S": {"0 K": 5.2, "300 K": 11.3}, "Ga": {"0 K": 4.4, "300 K": 10.4}, "Ag": {"0 K": 5.5, "300 K": 17.1}}, "volume_change_in_a_learned_potential_percent": {"0 K": 0.58, "300 K": 1.05}, "axes_change_at_300_K_in_a_learned_potential_percent": {"a": 0.54, "c": -0.03}}, "measured": ["The measured band gap is 2.7 eV, at 77 K, by photoluminescence excitation, on a crystal, taken here to be of the form with space group I-42d (Tsuboi et al., Japanese Journal of Applied Physics, 1999).", "A measured gap includes the effects of vibrations and of spin–orbit coupling, which usually narrow it, and an optical one is lower again by the exciton's binding. Where the gap is indirect, a value that isn't said to be direct or indirect may be the lowest direct gap.", "Measured: band gap 2.76 eV (chalcopyrite).", "Measured: band gap 2.73 eV (direct).", "Measured: band gap 2.55 eV (chalcopyrite).", "Measured: electronic permittivity 5.7 (optical reflectivity).", "Measured: static permittivity 8.37 (chalcopyrite).", "Measured: static permittivity 8.41 (average over crystal directions)."], "ground_state": {"method": "r²SCAN", "program": "our DFT code", "energy_above_hull_meV_per_atom": 0, "band_gap_eV": 1.57, "magnetic_order": "none"}, "notes_on_the_results": {"notes": ["A second learned potential, PET-MAD, gives its own expansion, likewise of a structure that it relaxed, which moves the gap by −15 meV at 0 K and −21 meV at 300 K, with a slope of −0.046 meV/K.", "Halving that mesh moves the shifts at 0 and 300 K by 11 and 0 meV, and the slope by 0.04 meV/K.", "In VASP's runs for the vibrations, the gap between the wave vectors of the ground state's edges is 1.53 eV before any shift."]}, "run_times": {"this_property": ["Our DFT code, r²SCAN single point, 8 runs (8 atoms): from 8 s (5×5×5 k-mesh) to 10 s (245 k-points) on 4 vCPUs (AMD EPYC), summing to 76 s.", "Our DFT code, r²SCAN DFPT permittivity and Born charges with their ground state (8 atoms, 5×5×5 k-mesh, further k-points of its own for the field's response): 19 s on 16 vCPUs (AMD EPYC).", "The learned potential PET-OMAD, relaxation, and quasi-harmonic phonons in supercells (8-atom unit cell): 2.0 min on 4 vCPUs (AMD EPYC).", "Our DFT code, r²SCAN single point with band energies, 7 runs (8 atoms, 75 k-points, bands at 37 k-points): 10 s each on 4 vCPUs (AMD EPYC), summing to 70 s.", "The learned potential PET-MAD, relaxation, and quasi-harmonic phonons in supercells (8-atom unit cell): 2.6 min on 4 vCPUs (AMD EPYC)."]}}